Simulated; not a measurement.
{"formula": "BaYRh4", "space_group": "F-43m", "property": "plasma frequency and Fermi velocity", "method": {"name": "r²SCAN", "program": "The DFT code and BoltzTraP2 26.3.1", "known_error": "In our tests on 28 metals, its plasma frequencies missed the measured ones by 13% in the median and were mostly too high, most of all in the magnets Fe and FeSn, at 1.7 and 2.6 times the measured."}, "notes": ["BoltzTraP2 interpolated the bands from 72 irreducible k-points. The sums over the Fermi surface are at 300 K, without spin–orbit coupling. The plasma frequency is Drude's, unscreened. All electrons are taken to have one mean free path λ, which isn't calculated. Correlations that make electrons heavier are left out."], "structure": {"cell": {"a": 7.664}, "sites": [["Ba", "4a", 0, 0, 0], ["Y", "4c", 0.25, 0.25, 0.25], ["Rh", "16e", 0.6245, 0.6245, 0.6245]], "relaxed_in": "r²SCAN", "starting_structure": "a calculated one from the Alexandria database"}, "values": {"plasma_frequency_eV": 4.33, "rms_fermi_velocity_1e5_m_per_s": 4.49, "resistivity_times_mean_free_path_1e-16_ohm_m2": 12.6}, "ground_state": {"method": "r²SCAN", "program": "dft", "energy_above_hull_meV_per_atom": 79, "magnetic_order": "none"}, "notes_on_the_results": {"notes": ["On their own k-mesh, these sums have 0.67 states per eV and atom at the Fermi level."]}, "run_times": {"this_property": ["r²SCAN single point with band energies, 3 runs (6 atoms, 432 k-points): from 12 s (bands at 35 k-points) to 58 s (bands at 320 k-points) on 4 vCPUs (Intel Xeon), summing to 85 s.", "BoltzTraP2, band interpolation and Boltzmann transport, 2 runs (6 atoms, 5 bands): 6 s (35 irreducible k-points) and 7 s (72 irreducible k-points) on 4 vCPUs (AMD EPYC).", "Together these used 6.5 vCPU-minutes."]}}